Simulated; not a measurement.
{"material": "amorphous SiO₂/largely crystalline HfO₂ with an oxide layer of 75% Tb and 25% P", "family": "dipole layers between amorphous silica and largely crystalline hafnia", "design": {"dopant": "Tb", "codopant": "P", "share": 25}, "added_cations_1e14_per_cm2": {"P": 1.81, "Tb": 5.44}, "method": "Learned potentials made this structure. NEP89 quenched the two films, and PET-MAD relaxed them, and then, with every mass set to 25 u, melted the middle of the stack at 5000 K, held it at 3200 K for 4.5 ps, cooled it to 1400 K in 9 ps and then to 100 K, and relaxed it. r²SCAN in our DFT code at 500 eV (PAW, Γ point, dipole correction) then relaxed it for up to 12 steps, towards 0.12 eV/Å. Atoms tagged 0 stayed where the potentials put them, and those tagged 2 moved as one body. The undoped stacks' and crystalline oxides' values were calculated beforehand in our DFT code, with the same PAW files. A threshold shift is the vacuum step of a blank, which is the same stack with a layer of HfO₂, less this stack's. The learned potential is poor for open 4f shells, so it melted Y in place of Tb, and only the DFT relaxation tells the two apart. There Tb is trivalent, with its 4f electrons held in the core, so their levels are left out of the gap. In trials with P alone, no chain of bonds joined the silica to the hafnia in 3 of 16 cells. The shift of such a cell is that of two separate faces with the oxide between them, and not of a bonded gate stack.", "check_against_measurements": "This method missed its check: for six elements, differences between mean shifts were 0.32 V off, where 0.25 was allowed and predicting no change gives 0.44. That supports a large change's direction, and not its size. The other quantities are unchecked. No measured shift was compared for P. No measured shift was compared for Tb.", "limits": "There is no silicon channel, gate metal or fixed charge, and the layer was put at the interface by hand. The potentials have no explicit long-range electrostatics. PET-MAD's energies favour large dipoles more than r²SCAN's do, so it probably exaggerates differences between layers. The slab's free faces can set its gap. The melt's height is fixed by an assumed volume for each oxide, which the added thickness mostly repeats.", "note": "This is one small glass. Its step scatters from glass to glass by 0.6 to 1.2 V, depending on the layer, so only the mean of many is a prediction. A state's shares are as our DFT code divides it among the atoms, and another division would give other shares.", "caution": "Some of these results are doubtful; see the notes after them.", "zero_of_the_shifts": "The blank only adds HfO₂ to HfO₂, which should shift nothing, yet its vacuum step lies 0.26 ± 0.05 V from that of the stack with no layer, for an unknown cause. So the zero of these shifts is unsure by about that much, and those from the blank were mostly more negative than the measured ones.", "threshold_shift_of_all_cells_V": {"mean": -0.314, "standard_error": 0.079, "cells": 126, "mean_from_the_stack_with_no_layer": -0.048}, "r2SCAN": {"vacuum_step_hafnia_less_silica_eV": -1.699, "slab_gap_eV": 3.717, "highest_filled_state_shares": {"O": 0.94, "Si": 0.0, "Hf": 0.03, "Tb": 0.02, "P": 0.01}, "lowest_empty_state_shares": {"O": 0.42, "Si": 0.0, "Hf": 0.58, "Tb": 0.0, "P": 0.0}, "threshold_shift_V": 0.129, "largest_force_left_eV_per_angstrom": 0.106, "dopants": {"P": {"effective_coordination_number": 3.81, "oxygen_bond_angstrom": 1.541, "share_of_its_oxygens_on_Si": 0.38, "share_of_its_oxygens_on_Hf": 0.25}, "Tb": {"effective_coordination_number": 5.17, "oxygen_bond_angstrom": 2.28, "share_of_its_oxygens_on_Si": 0.38, "share_of_its_oxygens_on_Hf": 0.54}}, "Si_O_Si_bridges": 42, "oxygens_on_one_Si": 12, "O_O_bonds": 0}, "structure_from_the_learned_potentials": {"cell_angstrom": [10.5, 10.5, 30.0], "elements": "O Si Si O O Si Si O O Si O O O O O O Si Si O O O O O Si O O O O O Si O O Si Si Si O O O O O Si O Si O O Si O Si O O O O O O Si Si Si O Si O Si O O O O O Si Si Si O O O O O O O Hf O O Hf Hf O Hf O Hf O O Hf O O O Hf O O Hf O Hf O O Hf O O O O Hf O O O Hf Hf O O O Hf O Hf O Hf O O O Hf O Hf O Hf O O O Hf O O Hf O O Hf O Hf O O O Hf O O Tb O O O O Tb Tb O O Tb O O P O O O O O Tb Tb O P", "tags": "0111011010010010000011001111000001011000110100110100011000110100110110001221211212112121121222211112112222122112222121112112211212111221221121221111111111111111111111", "positions_angstrom": [[3.617, 1.126, 7.625], [1.504, 1.126, 11.023], [8.199, 1.01, 12.323], [8.282, 0.913, 10.673], [2.63, 7.328, 5.799], [7.149, 6.061, 11.966], [3.235, 2.126, 13.232], [6.095, 4.151, 6.036], [8.002, 2.658, 16.926], [1.507, 3.139, 6.421], [9.418, 0.23, 6.252], [1.974, 8.326, 10.181], [2.141, 4.634, 6.182], [0.182, 6.115, 6.244], [6.03, 3.012, 10.46], [10.441, 2.784, 6.089], [6.279, 2.517, 6.226], [1.749, 6.162, 6.575], [7.219, 9.412, 7.104], [8.988, 1.961, 8.175], [7.952, 9.967, 12.882], [8.807, 0.967, 19.292], [2.459, 2.173, 5.525], [8.832, 9.543, 7.205], [6.666, 4.592, 12.548], [4.57, 8.442, 11.453], [9.973, 8.133, 10.886], [0.715, 5.881, 10.813], [9.32, 8.074, 6.809], [2.61, 7.685, 8.894], [4.846, 8.746, 6.566], [6.202, 2.205, 7.825], [6.778, 5.261, 7.026], [7.622, 4.063, 16.172], [9.443, 6.507, 7.18], [0.222, 1.367, 10.087], [6.838, 1.873, 12.644], [1.699, 2.822, 8.016], [9.465, 6.393, 8.812], [7.808, 2.2, 5.774], [0.961, 8.591, 11.372], [6.042, 6.392, 10.856], [3.26, 8.761, 6.342], [1.358, 7.544, 12.608], [5.09, 1.649, 5.509], [9.194, 1.832, 6.551], [2.781, 1.454, 10.049], [7.497, 8.736, 13.846], [9.324, 9.931, 8.704], [8.584, 5.884, 11.233], [3.969, 6.852, 9.208], [2.619, 8.9, 7.82], [6.53, 4.688, 8.526], [2.727, 2.864, 14.607], [6.035, 3.146, 12.073], [3.077, 2.262, 8.652], [6.088, 8.315, 7.472], [6.265, 6.781, 6.981], [9.766, 6.57, 10.389], [1.847, 2.13, 12.292], [3.602, 1.123, 5.994], [4.51, 3.017, 12.704], [8.343, 5.433, 6.682], [1.749, 6.509, 8.182], [9.432, 1.778, 12.99], [1.25, 10.148, 11.731], [5.746, 3.326, 8.903], [9.303, 0.919, 9.419], [5.1, 7.551, 10.231], [5.972, 8.356, 9.104], [3.092, 10.142, 5.492], [4.138, 3.494, 8.752], [3.37, 0.568, 17.588], [0.275, 7.908, 22.485], [0.324, 9.659, 24.44], [9.579, 9.249, 20.318], [1.69, 9.657, 22.965], [3.534, 5.591, 17.013], [7.303, 7.284, 13.064], [6.938, 2.651, 22.983], [10.37, 7.327, 20.186], [5.527, 0.906, 22.495], [9.736, 2.025, 17.632], [3.51, 0.596, 13.668], [9.53, 4.402, 24.075], [8.975, 4.367, 15.256], [8.382, 9.655, 24.505], [0.737, 4.313, 20.193], [1.174, 2.458, 20.841], [8.05, 4.4, 22.696], [6.148, 4.172, 15.544], [6.938, 6.152, 22.983], [3.125, 9.656, 24.499], [8.384, 6.155, 24.505], [1.689, 2.656, 22.962], [4.35, 9.814, 19.927], [5.348, 7.988, 20.448], [6.422, 0.138, 18.389], [3.826, 6.864, 14.629], [6.942, 9.653, 22.978], [9.357, 5.618, 20.249], [6.87, 9.62, 20.811], [5.568, 2.651, 24.455], [5.523, 4.4, 22.497], [1.688, 6.158, 22.964], [2.804, 7.908, 22.681], [1.462, 6.182, 20.893], [8.053, 7.903, 22.691], [9.528, 7.904, 24.075], [4.838, 4.032, 20.453], [4.23, 6.352, 20.365], [5.524, 7.896, 22.496], [8.383, 2.65, 24.508], [9.531, 0.904, 24.074], [5.569, 6.149, 24.456], [8.082, 9.452, 18.859], [0.273, 4.406, 22.483], [5.919, 0.883, 20.221], [1.646, 9.956, 20.75], [5.946, 4.683, 19.074], [0.326, 2.657, 24.44], [2.801, 0.673, 19.495], [6.798, 6.507, 20.92], [4.272, 4.405, 24.077], [5.568, 9.653, 24.446], [2.503, 7.238, 16.056], [2.779, 4.247, 19.626], [2.807, 0.905, 22.679], [6.394, 7.91, 18.685], [4.272, 7.904, 24.077], [4.189, 2.032, 20.065], [3.16, 9.21, 15.588], [10.439, 0.596, 20.458], [2.803, 4.409, 22.681], [0.324, 6.155, 24.441], [2.94, 6.123, 18.836], [0.278, 0.911, 22.483], [4.273, 0.904, 24.075], [3.296, 7.961, 17.949], [6.539, 2.679, 20.866], [8.055, 0.903, 22.688], [7.526, 6.007, 19.129], [3.126, 2.656, 24.492], [3.126, 6.158, 24.496], [4.766, 9.418, 17.301], [10.339, 3.74, 18.471], [0.24, 7.987, 16.349], [1.339, 5.668, 15.655], [8.928, 7.533, 18.62], [4.205, 8.85, 13.558], [4.121, 4.723, 15.033], [6.118, 9.055, 14.629], [2.739, 5.403, 12.381], [0.012, 3.26, 14.131], [0.318, 5.21, 13.14], [9.144, 9.884, 17.036], [1.353, 5.908, 12.292], [8.752, 8.517, 14.948], [0.937, 6.435, 18.568], [7.896, 5.288, 17.279], [0.27, 10.105, 15.092], [0.892, 0.957, 18.698], [10.098, 5.809, 16.811], [2.158, 0.72, 15.683], [0.396, 2.115, 16.041], [9.878, 9.163, 15.847]]}, "structure_after_r2SCAN": {"cell_angstrom": [10.5, 10.5, 30.0], "elements": "O Si Si O O Si Si O O Si O O O O O O Si Si O O O O O Si O O O O O Si O O Si Si Si O O O O O Si O Si O O Si O Si O O O O O O Si Si Si O Si O Si O O O O O Si Si Si O O O O O O O Hf O O Hf Hf O Hf O Hf O O Hf O O O Hf O O Hf O Hf O O Hf O O O O Hf O O O Hf Hf O O O Hf O Hf O Hf O O O Hf O Hf O Hf O O O Hf O O Hf O O Hf O Hf O O O Hf O O Tb O O O O Tb Tb O O Tb O O P O O O O O Tb Tb O P", "tags": "0111011010010010000011001111000001011000110100110100011000110100110110001221211212112121121222211112112222122112222121112112211212111221221121221111111111111111111111", "positions_angstrom": [[3.617, 1.126, 7.625], [1.459, 1.099, 10.967], [8.097, 0.949, 12.256], [8.178, 0.858, 10.613], [2.63, 7.328, 5.799], [7.105, 6.012, 11.905], [3.16, 2.129, 13.12], [6.095, 4.151, 6.036], [7.842, 2.514, 16.408], [1.507, 3.139, 6.421], [9.418, 0.23, 6.252], [1.942, 8.322, 10.162], [2.141, 4.634, 6.182], [0.182, 6.115, 6.244], [6.038, 2.948, 10.432], [10.441, 2.784, 6.089], [6.279, 2.517, 6.226], [1.749, 6.162, 6.575], [7.219, 9.412, 7.104], [8.988, 1.961, 8.175], [7.842, 9.913, 12.843], [8.639, 0.731, 18.948], [2.459, 2.173, 5.525], [8.832, 9.543, 7.205], [6.632, 4.547, 12.463], [4.539, 8.476, 11.36], [9.942, 8.121, 10.904], [0.722, 5.892, 10.752], [9.32, 8.074, 6.809], [2.61, 7.685, 8.894], [4.846, 8.746, 6.566], [6.202, 2.205, 7.825], [6.778, 5.261, 7.026], [7.501, 3.95, 15.707], [9.443, 6.507, 7.18], [0.16, 1.355, 10.08], [6.747, 1.811, 12.629], [1.699, 2.822, 8.016], [9.465, 6.393, 8.812], [7.808, 2.2, 5.774], [0.937, 8.582, 11.355], [5.976, 6.363, 10.832], [3.26, 8.761, 6.342], [1.36, 7.519, 12.572], [5.09, 1.649, 5.509], [9.194, 1.832, 6.551], [2.756, 1.424, 10.026], [7.412, 8.664, 13.783], [9.324, 9.931, 8.704], [8.532, 5.88, 11.168], [3.969, 6.852, 9.208], [2.619, 8.9, 7.82], [6.53, 4.688, 8.526], [2.613, 2.851, 14.475], [5.993, 3.102, 12.035], [3.077, 2.262, 8.652], [6.088, 8.315, 7.472], [6.265, 6.781, 6.981], [9.745, 6.567, 10.376], [1.758, 2.145, 12.207], [3.602, 1.123, 5.994], [4.433, 3.034, 12.6], [8.343, 5.433, 6.682], [1.749, 6.509, 8.182], [9.362, 1.703, 12.846], [1.24, 10.134, 11.702], [5.746, 3.326, 8.903], [9.252, 0.908, 9.406], [5.094, 7.548, 10.196], [5.972, 8.356, 9.104], [3.092, 10.142, 5.492], [4.138, 3.494, 8.752], [3.378, 0.479, 17.296], [0.174, 7.643, 21.98], [0.223, 9.394, 23.935], [9.482, 8.996, 19.837], [1.589, 9.393, 22.46], [3.32, 5.43, 16.613], [7.208, 7.223, 13.02], [6.838, 2.386, 22.478], [10.286, 7.104, 19.631], [5.426, 0.641, 21.99], [9.458, 1.765, 17.223], [3.471, 0.612, 13.529], [9.429, 4.137, 23.57], [8.819, 4.325, 14.78], [8.282, 9.39, 24.0], [0.643, 3.989, 19.759], [1.221, 2.125, 20.348], [7.949, 4.136, 22.192], [6.017, 4.099, 15.132], [6.838, 5.887, 22.478], [3.024, 9.391, 23.994], [8.283, 5.89, 24.0], [1.588, 2.392, 22.457], [4.27, 9.646, 19.552], [5.168, 7.733, 19.944], [6.351, -0.037, 17.933], [3.805, 6.932, 14.424], [6.841, 9.388, 22.474], [9.233, 5.459, 19.765], [6.767, 9.357, 20.323], [5.468, 2.386, 23.95], [5.422, 4.136, 21.992], [1.588, 5.893, 22.46], [2.704, 7.643, 22.176], [1.363, 5.934, 20.348], [7.952, 7.638, 22.186], [9.428, 7.639, 23.57], [4.766, 3.843, 19.952], [4.127, 6.029, 19.93], [5.423, 7.632, 21.991], [8.282, 2.386, 24.003], [9.43, 0.639, 23.569], [5.468, 5.884, 23.951], [7.938, 9.229, 18.469], [0.172, 4.141, 21.978], [5.837, 0.682, 19.77], [1.537, 9.663, 20.29], [5.908, 4.434, 18.577], [0.225, 2.392, 23.936], [2.706, 0.51, 19.155], [6.653, 6.266, 20.429], [4.171, 4.14, 23.572], [5.467, 9.388, 23.941], [2.394, 7.221, 15.8], [2.633, 3.986, 19.099], [2.706, 0.64, 22.174], [6.282, 7.709, 18.231], [4.171, 7.639, 23.572], [4.131, 1.858, 19.648], [2.97, 9.188, 15.353], [10.345, 0.333, 19.959], [2.702, 4.145, 22.176], [0.224, 5.89, 23.936], [2.746, 5.9, 18.439], [0.177, 0.646, 21.978], [4.172, 0.639, 23.57], [3.317, 7.77, 17.708], [6.483, 2.464, 20.39], [7.955, 0.638, 22.183], [7.441, 5.803, 18.665], [3.025, 2.391, 23.987], [3.025, 5.893, 23.991], [4.745, 9.274, 16.905], [10.059, 3.293, 18.317], [0.289, 8.186, 16.138], [1.171, 5.805, 15.203], [8.816, 7.365, 18.046], [4.139, 8.903, 13.419], [4.001, 4.742, 14.619], [6.066, 8.993, 14.63], [2.558, 5.26, 12.482], [-0.006, 3.212, 13.875], [0.052, 5.296, 12.985], [9.062, 9.978, 16.655], [1.231, 5.897, 12.274], [8.747, 8.346, 14.792], [0.794, 6.308, 17.978], [7.815, 5.146, 16.822], [0.138, 10.144, 14.646], [0.802, 0.639, 18.208], [9.787, 6.094, 16.094], [2.046, 0.74, 15.555], [0.244, 2.078, 15.767], [9.859, 9.24, 15.533]]}, "notes_on_the_results": {"known_limit": "Where our DFT code holds a lanthanide's 4f shell in the core, it uses pslibrary's PAW files with an added f projector. That projector was set by agreement with VASP, so a repeat in VASP isn't wholly independent. "}, "run_times": ["melt and quench of 2 cells with the learned potential PET-MAD, 64 runs (166 atoms): 2,420 to 5,360 s each on 4 vCPUs (AMD EPYC, Intel Xeon).", "r²SCAN relaxation in our DFT code, 128 runs (166 atoms): 146 to 1,028 s each on 16 vCPUs (AMD EPYC, Intel Xeon).", "HSE06 single point in our DFT code, 4 runs (166 atoms): 544 to 955 s each on 16 vCPUs (AMD EPYC, Intel Xeon)."]}